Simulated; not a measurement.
{"formula": "BaSO4", "space_group": "Pnma", "property": "relaxed structure and ground state", "method": {"name": "MS2", "program": "VASP 6.6.1", "in_general": "The crystal is relaxed with density functional theory in VASP, a plane-wave PAW code, using MS2, a meta-GGA functional, with spin. DFT starts from a learned potential's guess (PET-MAD or PET-OMat) where that lies near the starting structure, and from the starting structure too where the guess goes far. A few collinear magnetic orders are tried wherever a moment survives, and the relaxation keeps the starting symmetry unless such an order lowers it. All this is at 0 K, for perfectly ordered crystals, without zero-point energy, spin–orbit coupling, a Hubbard U or long-range dispersion forces. VASP gives the energies, forces and stresses, and our own optimiser moves the atoms and the cell, with the stress corrected for the finite cutoff. In our tests, runs on one structure settled in states up to 0.17 eV per atom apart, and volumes were up to 8% too small."}, "structure": {"cell": {"a": 8.908, "b": 5.449, "c": 7.178}, "sites": [["Ba", "4c", 0.1848, 0.25, 0.1571], ["S", "4c", 0.0635, 0.25, 0.6908], ["O", "4c", 0.1844, 0.25, 0.5497], ["O", "4c", 0.4132, 0.25, 0.8925], ["O", "8d", 0.0813, 0.029, 0.8116]], "relaxed_in": "MS2", "starting_structure": "a measured one from the Crystallography Open Database", "before_relaxation": {"space_group": "Pnma", "cell": {"a": 8.881, "b": 5.454, "c": 7.157}, "sites": [["Ba", "4c", 0.1845, 0.25, 0.1584], ["S", "4c", 0.0625, 0.25, 0.691], ["O", "4c", 0.1824, 0.25, 0.5501], ["O", "4c", 0.412, 0.25, 0.8927], ["O", "8d", 0.0806, 0.0301, 0.8111]]}}, "values": {"volume_Å3_per_atom": 14.52, "density_g_per_cm3": 4.45, "formation_energy_eV_per_atom": -2.325, "band_gap_eV": 6.79, "least_direct_gap_eV": 6.85, "magnetic_order": "none"}, "measured": ["Measured at 293 K: a = 8.881 Å, b = 5.454 Å and c = 7.157 Å (Paulsen et al., Zeitschrift für Kristallographie - New Crystal Structures, 2023; COD 8107510). The relaxed volume is 0.5% larger. In the measured cell, the relaxed fractional coordinates put every atom within 0.02 Å of its measured place."], "notes_on_the_results": {"notes": ["Relaxed BaSO₄: space group Pnma, 24 atoms in the primitive cell, 14.52 Å³ per atom, 4.45 g/cm³", "Neighbours: Ba has 12 O at 2.78 to 3.32 Å. S has 4 O (1 at 1.47, 1 at 1.48 and 2 at 1.49 Å). O1 has 1 S at 1.48 Å and 3 Ba (1 at 2.82 and 2 at 3.06 Å). O2 has 1 S at 1.47 Å and 3 Ba (1 at 2.78 and 2 at 3.32 Å). O3 has 1 S at 1.49 Å and 3 Ba (1 at 2.81, 1 at 2.82 and 1 at 2.91 Å). The shortest Ba–S distance is 3.52 Å.", "Formation energy: −2.325 eV per atom, from bcc Ba (space group Im-3m), orthorhombic S₈ (space group Fddd) and O₂ molecules.", "Magnetism: no moments survive from a start with parallel spins.", "Band gap (MS2): 6.79 eV, indirect, from a point near k = (0, 0, 0.33) to Γ. At their nearest, the two edges' k-points lie 0.29 Å⁻¹ apart. The least direct gap is 6.85 eV, at Γ. Here k is in the reciprocal axes of the conventional cell."]}, "run_times": {"this_calculation": ["The learned potential PET-MAD, first guess at the structure, which DFT may not use (24 atoms): 11 s on 4 vCPUs (Intel Xeon).", "VASP, MS2 single point (24 atoms, 18 k-points, spin-polarised, light settings): 6.5 min on 4 vCPUs (Intel Xeon).", "VASP, MS2 single point (24 atoms, 72 k-points): 4.2 min on 16 vCPUs (AMD EPYC).", "The learned potential PET-OMat, finite-difference Hessian to precondition DFT's relaxation (24 atoms): 11 s on 4 vCPUs (AMD EPYC).", "VASP, MS2 relaxation (24 atoms, 18 k-points, 3 steps): 3.7 min on 16 vCPUs (AMD EPYC).", "VASP, MS2 single point with band energies (24 atoms, 36 k-points, bands at 81 k-points): 14 min on 16 vCPUs (Intel Xeon).", "Together these used 6.4 vCPU-hours."]}}